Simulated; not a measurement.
{"formula": "CaSn2O4", "space_group": "Imma", "property": "lattice thermal conductivity", "of": {"temperature_K": 300}, "method": {"name": "harmonic phonons by finite displacements in r²SCAN", "program": "Our DFT code for the forces and phonopy 4.13 for the interpolation, with our own scripts for the force constants and sums", "known_error": "In our tests of r²SCAN, 11 of 136 crystals with a measured structure had an imaginary mode, and in 7 crystals whose lowest mode was at 20i to 73i cm⁻¹, VASP's lay within 9 cm⁻¹ of it."}, "notes": ["Wavevectors q are in the reciprocal axes of the conventional cell.", "The values leave out spin–orbit coupling.", "The remaining notes are on the crystal's structure and ground state.", "The gap in r²SCAN is typically 20 to 30% too narrow, by our tests."], "caution": "Some of these results are doubtful; see the notes after them.", "structure": {"cell": {"a": 6.241, "b": 7.549, "c": 9.138}, "sites": [["Ca", "4a", 0, 0, 0], ["Sn", "4c", 0.25, 0.25, 0.25], ["Sn", "4e", 0, 0.25, 0.6297], ["O", "8h", 0, 0.0687, 0.2475], ["O", "8i", 0.2452, 0.25, 0.0195]], "relaxed_in": "r²SCAN", "starting_structure": "a calculated one from the Alexandria database"}, "values": {"conductivity_W_per_m_K": null}, "ground_state": {"method": "r²SCAN", "program": "our DFT code", "energy_above_hull_meV_per_atom": 119, "magnetic_order": "none"}, "notes_on_the_results": {"notes": ["No conductivity was calculated, since the Boltzmann equation needs every phonon to be real.", "There are imaginary modes at 2 of the 5 wavevectors that were calculated. The lowest calculated mode is 78i cm⁻¹ at the zone-boundary point q = (0, 0, 1). It has 42% of its kinetic energy on O, 34% on Sn and 24% on Ca. O moves furthest. So the crystal would distort at 0 K, unless zero-point motion prevents it. Heat can make such a structure stable, which harmonic phonons can't show.", "The remaining notes are on the crystal's structure and ground state.", "Learned potentials relaxed some other structures of this formula and put them higher, and DFT didn't calculate them, so one may still be lower."]}, "run_times": {"this_property": ["Our DFT code, r²SCAN single point (14 atoms, 128 k-points): 20 s on 4 vCPUs (AMD EPYC).", "Our DFT code, r²SCAN single point, 64 runs: from 10 s (14 atoms, 128 k-points) to 37 s (28 atoms, 64 k-points) on 16 vCPUs (AMD EPYC), summing to 22 min.", "Our DFT code, r²SCAN DFPT permittivity and Born charges with their ground state (14 atoms, 72 k-points, further k-points of its own for the field's response): 4 s on one H100 GPU.", "phonopy, phonon spectrum and thermal properties from given force constants (14 atoms): 5 s on 4 vCPUs (AMD EPYC).", "phonopy, phonon density of states from given force constants (14 atoms): 3 s on 4 vCPUs (AMD EPYC).", "Together these used 5.9 vCPU-hours and 4 s of an H100."]}}